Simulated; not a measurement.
{"formula": "Ti2Pd3In", "space_group": "P-3m1", "property": "Bader charges", "method": {"name": "r²SCAN, with Bader's analysis of the density", "program": "our DFT code", "known_error": "In our tests on over 100 crystals, our DFT code's and VASP's mean charges of an element differed by 0.01 e in the median, and by about 0.3 e at most, in perchlorates, where our DFT code's match a calculation with all the electrons."}, "notes": ["Sites are numbered by element in the order of the structure's list, and are given only where an element's atoms differ by 0.05 e or more.", "A Bader charge is not an oxidation state: in a salt it's usually smaller, and in an alloy it also counts how the atoms share the space.", "Our own script averages the atoms' charges, and gives any maximum of the density on a bond between two like atoms of a non-metal or metalloid to those atoms.", "Electrons between the atoms, as in an electride, count as an atom's unless the density has a maximum there."], "structure": {"cell": {"a": 4.495, "c": 11.179}, "sites": [["Ti", "1a", 0, 0, 0], ["Ti", "1b", 0, 0, 0.5], ["Ti", "2d", "1/3", "2/3", 0.1736], ["Pd", "2c", 0, 0, 0.2315], ["Pd", "2d", "1/3", "2/3", 0.4262], ["Pd", "2d", "1/3", "2/3", 0.9389], ["In", "2d", "1/3", "2/3", 0.6725]], "relaxed_in": "r²SCAN", "starting_structure": "a calculated one from the Alexandria database"}, "values": {"mean_charges_e": {"Ti": 1.5, "Pd": -1.1, "In": 0.31}, "charges_of_unlike_sites_e": {"Ti1": 1.54, "Ti2": 1.48, "Ti3": 1.49, "Pd1": -1.17, "Pd2": -0.99, "Pd3": -1.15}, "mean_basin_volumes_Å3": {"Ti": 10.2, "Pd": 20.0, "In": 17.3}}, "ground_state": {"method": "r²SCAN", "program": "our DFT code", "energy_above_hull_meV_per_atom": 22, "magnetic_order": "none"}, "run_times": {"this_property": ["Our DFT code, r²SCAN single point with Bader charges (12 atoms, 605 k-points): 41 s on 4 vCPUs (AMD EPYC)."]}}